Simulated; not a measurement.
{"material": "amorphous SiO₂/largely crystalline HfO₂ with an oxide layer of 50% In and 50% Li", "family": "dipole layers between amorphous silica and largely crystalline hafnia", "design": {"dopant": "Li", "codopant": "In", "share": 50}, "added_cations_1e14_per_cm2": {"In": 3.63, "Li": 3.63}, "method": "Learned potentials made this structure. NEP89 quenched the two films, and PET-MAD relaxed them, and then, with every mass set to 25 u, melted the middle of the stack at 5000 K, held it at 3200 K for 4.5 ps, cooled it to 1400 K in 9 ps and then to 100 K, and relaxed it. r²SCAN at 500 eV (PAW, Γ point, dipole correction) then relaxed it for up to 12 steps, towards 0.12 eV/Å. Atoms tagged 0 stayed where the potentials put them, and those tagged 2 moved as one body. The undoped stacks' and crystalline oxides' values were calculated beforehand in the DFT code, with the same PAW files. A threshold shift is the vacuum step of a blank, which is the same stack with a layer of HfO₂, less this stack's.", "check_against_measurements": "This method missed its check: for six elements, differences between mean shifts were 0.32 V off, where 0.25 was allowed and predicting no change gives 0.44. That supports a large change's direction, and not its size. The other quantities are unchecked. No measured shift was compared for In. No measured shift was compared for Li.", "limits": "There is no silicon channel, gate metal or fixed charge, and the layer was put at the interface by hand. The potentials have no explicit long-range electrostatics. PET-MAD's energies favour large dipoles more than r²SCAN's do, so it probably exaggerates differences between layers. The slab's free faces can set its gap. The melt's height is fixed by an assumed volume for each oxide, which the added thickness mostly repeats.", "note": "This is one small glass. Its step scatters from glass to glass by 0.6 to 1.2 V, depending on the layer, so only the mean of many is a prediction. A state's shares are as the DFT code divides it among the atoms, and another division would give other shares.", "zero_of_the_shifts": "The blank only adds HfO₂ to HfO₂, which should shift nothing, yet its vacuum step lies 0.26 ± 0.05 V from that of the stack with no layer, for an unknown cause. So the zero of these shifts is unsure by about that much, and those from the blank were mostly more negative than the measured ones.", "threshold_shift_of_all_cells_V": {"mean": -0.662, "standard_error": 0.074, "cells": 127, "mean_from_the_stack_with_no_layer": -0.394}, "r2SCAN": {"vacuum_step_hafnia_less_silica_eV": -1.203, "slab_gap_eV": 3.487, "highest_filled_state_shares": {"Si": 0.02, "O": 0.95, "Hf": 0.01, "In": 0.01, "Li": 0.0}, "lowest_empty_state_shares": {"Si": 0.03, "O": 0.55, "Hf": 0.07, "In": 0.34, "Li": 0.02}, "threshold_shift_V": -0.337, "largest_force_left_eV_per_angstrom": 0.087, "dopants": {"In": {"effective_coordination_number": 4.21, "oxygen_bond_angstrom": 2.076, "share_of_its_oxygens_on_Si": 0.53, "share_of_its_oxygens_on_Hf": 0.53}, "Li": {"effective_coordination_number": 3.59, "oxygen_bond_angstrom": 2.037, "share_of_its_oxygens_on_Si": 0.5, "share_of_its_oxygens_on_Hf": 0.75}}, "Si_O_Si_bridges": 42, "oxygens_on_one_Si": 12, "O_O_bonds": 0}, "structure_from_the_learned_potentials": {"cell_angstrom": [10.5, 10.5, 29.0], "elements": "Si O Si O O O O Si Si Si O Si Si O O O O O Si O O O Si Si O O Si O O Si Si O Si O O O O O Si O O Si O O O O O Si Si O O O O Si Si O O O O O O Si Si O O O O Si O Si O O O Hf Hf O Hf Hf O Hf Hf O O O O O O O O O Hf Hf Hf O O O O O O O Hf Hf Hf Hf O O O O Hf O O O Hf O O Hf O O O O O Hf O O O O O Hf O O O O Hf O Hf Hf Hf Hf O O O O O Hf In O O O O Li O In O O Li In In Li O Li", "tags": "1111100100001101100111010101011000010011100001010010110000011100101110112221112112112111112221111212111212121111121222121121221211121111121112211111111111111111", "positions_angstrom": [[6.454, 6.962, 9.967], [7.324, 0.274, 10.292], [1.212, 3.59, 10.895], [2.56, 3.226, 11.71], [6.955, 3.012, 10.458], [4.228, 0.771, 6.339], [3.615, 0.023, 8.694], [10.332, 6.304, 10.502], [8.544, 1.323, 6.455], [1.654, 8.799, 6.959], [7.317, 7.693, 6.436], [6.32, 3.353, 6.491], [7.821, 5.747, 12.162], [0.728, 0.739, 16.607], [10.498, 6.438, 8.88], [5.764, 9.583, 12.176], [7.186, 8.296, 10.416], [3.289, 8.769, 6.79], [4.272, 9.977, 7.309], [2.566, 3.308, 14.976], [0.168, 0.264, 12.667], [5.566, 9.759, 18.161], [1.027, 1.058, 6.17], [5.704, 3.158, 9.438], [3.034, 5.487, 8.356], [4.417, 2.324, 9.971], [7.544, 6.204, 7.079], [0.381, 7.573, 11.301], [8.376, 9.32, 8.319], [3.976, 2.462, 11.541], [6.752, 2.995, 12.089], [3.107, 3.1, 7.465], [0.102, 6.146, 7.301], [7.594, 2.522, 5.906], [7.888, 10.376, 6.039], [8.968, 1.67, 18.857], [9.104, 5.886, 6.772], [1.35, 9.315, 8.501], [0.329, 0.868, 11.181], [9.862, 0.146, 10.129], [8.818, 5.905, 10.892], [2.081, 4.222, 8.001], [1.308, 1.248, 7.776], [0.946, 4.78, 6.993], [2.177, 1.953, 5.392], [0.104, 2.47, 11.271], [8.712, 1.345, 8.1], [3.582, 2.039, 15.155], [7.343, 9.203, 7.039], [6.665, 4.953, 6.499], [5.13, 3.431, 12.206], [1.139, 9.95, 5.912], [9.128, 4.103, 18.047], [4.049, 5.802, 9.583], [8.544, 0.18, 9.223], [5.803, 9.532, 7.431], [6.145, 2.661, 7.97], [0.892, 7.412, 6.651], [7.179, 6.339, 8.658], [7.608, 4.236, 12.7], [1.415, 3.571, 9.303], [9.437, 10.017, 13.507], [2.012, 0.276, 8.887], [4.918, 3.121, 5.654], [3.413, 5.792, 11.059], [10.025, 1.533, 5.81], [1.792, 0.654, 10.436], [7.151, 9.577, 11.415], [5.212, 4.689, 9.405], [3.613, 2.255, 6.165], [4.897, 7.206, 9.488], [7.123, 1.654, 12.822], [2.038, 9.652, 21.759], [9.044, 7.98, 22.889], [0.305, 5.544, 21.281], [9.099, 9.773, 17.99], [9.13, 2.665, 20.702], [2.384, 5.273, 15.505], [9.054, 4.554, 21.786], [5.528, 5.555, 15.914], [5.818, 7.516, 19.093], [7.295, 6.735, 23.017], [3.179, 8.902, 12.172], [7.032, 0.982, 20.401], [5.542, 1.588, 22.463], [4.263, 5.7, 14.447], [2.012, 1.819, 18.838], [0.366, 6.305, 19.34], [9.309, 7.003, 17.35], [1.872, 6.651, 17.074], [3.785, 0.253, 22.296], [7.286, 0.252, 22.308], [5.542, 7.989, 22.882], [6.928, 4.261, 16.267], [3.658, 3.726, 20.067], [8.412, 9.423, 12.418], [1.653, 4.037, 17.328], [3.797, 9.175, 23.599], [0.289, 1.123, 20.526], [9.045, 1.584, 22.479], [0.214, 0.486, 18.489], [4.196, 9.985, 13.418], [4.549, 9.058, 16.533], [3.805, 5.547, 21.279], [3.884, 6.541, 19.361], [2.044, 1.588, 22.461], [4.08, 4.771, 16.9], [2.033, 7.081, 21.082], [7.38, 3.213, 17.863], [3.632, 1.605, 16.747], [7.349, 3.538, 20.186], [7.049, 6.027, 19.278], [2.001, 2.609, 20.741], [5.555, 4.561, 21.776], [0.176, 5.145, 15.487], [0.284, 0.25, 22.306], [5.535, 7.08, 21.077], [3.794, 6.733, 23.02], [6.389, 6.127, 11.421], [0.29, 9.17, 23.608], [2.824, 0.789, 14.401], [7.383, 0.11, 18.563], [7.284, 9.173, 23.608], [0.629, 9.012, 19.144], [2.054, 4.558, 21.778], [0.295, 6.729, 23.026], [5.076, 2.266, 14.672], [7.31, 5.545, 21.279], [0.318, 3.656, 20.28], [5.459, 2.764, 18.59], [8.798, 0.395, 14.654], [5.544, 9.653, 21.747], [3.398, 3.147, 17.987], [3.099, 9.086, 17.996], [10.481, 5.342, 17.495], [9.321, 7.953, 19.031], [5.491, 2.643, 20.669], [2.041, 7.984, 22.888], [1.675, 6.4, 13.898], [7.431, 8.677, 19.476], [3.901, 1.196, 20.509], [9.048, 7.077, 21.081], [9.038, 9.648, 21.762], [2.152, 7.54, 18.846], [2.238, 7.154, 12.08], [5.567, 9.951, 15.052], [4.008, 0.987, 12.094], [7.22, 1.408, 16.951], [0.684, 5.073, 11.216], [0.959, 2.633, 16.055], [10.36, 8.844, 14.298], [10.139, 6.714, 14.225], [5.499, 7.312, 16.95], [8.272, 6.601, 13.448], [4.671, 5.276, 12.516], [1.416, 9.922, 15.246], [6.877, 1.169, 14.847], [4.132, 10.017, 10.746], [3.164, 8.836, 15.074], [3.689, 0.263, 18.812]]}, "structure_after_r2SCAN": {"cell_angstrom": [10.5, 10.5, 29.0], "elements": "Si O Si O O O O Si Si Si O Si Si O O O O O Si O O O Si Si O O Si O O Si Si O Si O O O O O Si O O Si O O O O O Si Si O O O O Si Si O O O O O O Si Si O O O O Si O Si O O O Hf Hf O Hf Hf O Hf Hf O O O O O O O O O Hf Hf Hf O O O O O O O Hf Hf Hf Hf O O O O Hf O O O Hf O O Hf O O O O O Hf O O O O O Hf O O O O Hf O Hf Hf Hf Hf O O O O O Hf In O O O O Li O In O O Li In In Li O Li", "tags": "1111100100001101100111010101011000010011100001010010110000011100101110112221112112112111112221111212111212121111121222121121221211121111121112211111111111111111", "positions_angstrom": [[6.453, 6.981, 9.956], [7.315, 0.279, 10.276], [1.195, 3.6, 10.882], [2.546, 3.245, 11.692], [6.949, 3.031, 10.44], [4.228, 0.771, 6.339], [3.615, 0.023, 8.694], [10.312, 6.303, 10.497], [8.544, 1.323, 6.455], [1.654, 8.799, 6.959], [7.317, 7.693, 6.436], [6.32, 3.353, 6.491], [7.802, 5.76, 12.139], [0.712, 0.831, 16.555], [10.498, 6.438, 8.88], [5.741, 9.586, 12.145], [7.203, 8.3, 10.422], [3.289, 8.769, 6.79], [4.272, 9.977, 7.309], [2.549, 3.379, 14.926], [0.164, 0.282, 12.655], [5.538, 9.822, 18.1], [1.027, 1.058, 6.17], [5.698, 3.178, 9.426], [3.034, 5.487, 8.356], [4.4, 2.356, 9.948], [7.544, 6.204, 7.079], [0.334, 7.574, 11.312], [8.376, 9.32, 8.319], [3.965, 2.494, 11.519], [6.734, 3.02, 12.068], [3.107, 3.1, 7.465], [0.102, 6.146, 7.301], [7.594, 2.522, 5.906], [7.888, 10.376, 6.039], [8.93, 1.77, 18.784], [9.104, 5.886, 6.772], [1.35, 9.315, 8.501], [0.322, 0.883, 11.17], [9.86, 0.144, 10.127], [8.802, 5.878, 10.868], [2.081, 4.222, 8.001], [1.308, 1.248, 7.776], [0.946, 4.78, 6.993], [2.177, 1.953, 5.392], [0.086, 2.482, 11.256], [8.712, 1.345, 8.1], [3.556, 2.103, 15.101], [7.343, 9.203, 7.039], [6.665, 4.953, 6.499], [5.118, 3.468, 12.173], [1.139, 9.95, 5.912], [9.089, 4.201, 17.977], [4.055, 5.821, 9.565], [8.544, 0.18, 9.223], [5.803, 9.532, 7.431], [6.145, 2.661, 7.97], [0.892, 7.412, 6.651], [7.179, 6.339, 8.658], [7.583, 4.256, 12.69], [1.409, 3.567, 9.294], [9.417, 10.071, 13.501], [2.012, 0.276, 8.887], [4.918, 3.121, 5.654], [3.407, 5.822, 11.033], [10.025, 1.533, 5.81], [1.785, 0.674, 10.428], [7.14, 9.592, 11.41], [5.217, 4.711, 9.382], [3.613, 2.255, 6.165], [4.901, 7.226, 9.46], [7.088, 1.666, 12.782], [2.005, 9.754, 21.688], [9.011, 8.082, 22.818], [0.272, 5.646, 21.21], [9.073, 9.866, 17.944], [9.096, 2.767, 20.634], [2.361, 5.353, 15.447], [9.02, 4.656, 21.715], [5.502, 5.622, 15.845], [5.786, 7.606, 19.026], [7.261, 6.837, 22.946], [3.159, 8.957, 12.09], [7.007, 1.082, 20.336], [5.509, 1.69, 22.392], [4.251, 5.783, 14.374], [1.972, 1.928, 18.774], [0.339, 6.401, 19.267], [9.298, 7.1, 17.274], [1.846, 6.743, 17.002], [3.752, 0.355, 22.225], [7.253, 0.354, 22.237], [5.508, 8.091, 22.812], [6.886, 4.315, 16.206], [3.629, 3.829, 20.001], [8.395, 9.458, 12.423], [1.629, 4.134, 17.266], [3.763, 9.277, 23.528], [0.252, 1.229, 20.459], [9.011, 1.686, 22.408], [0.185, 0.58, 18.429], [4.167, 10.014, 13.374], [4.536, 9.114, 16.476], [3.772, 5.649, 21.208], [3.847, 6.631, 19.294], [2.01, 1.69, 22.39], [4.052, 4.858, 16.83], [2.0, 7.184, 21.011], [7.352, 3.285, 17.8], [3.609, 1.69, 16.698], [7.313, 3.645, 20.129], [7.016, 6.12, 19.21], [1.965, 2.714, 20.676], [5.522, 4.663, 21.705], [0.161, 5.215, 15.419], [0.25, 0.352, 22.235], [5.502, 7.183, 21.006], [3.761, 6.835, 22.949], [6.372, 6.143, 11.4], [0.257, 9.272, 23.537], [2.797, 0.852, 14.348], [7.352, 0.188, 18.511], [7.251, 9.275, 23.537], [0.609, 9.109, 19.078], [2.021, 4.66, 21.707], [0.262, 6.832, 22.955], [5.054, 2.31, 14.618], [7.276, 5.647, 21.208], [0.282, 3.761, 20.213], [5.434, 2.854, 18.534], [8.793, 0.492, 14.623], [5.51, 9.755, 21.676], [3.373, 3.238, 17.925], [3.066, 9.172, 17.919], [10.452, 5.422, 17.424], [9.302, 8.045, 18.954], [5.46, 2.75, 20.606], [2.007, 8.086, 22.817], [1.66, 6.473, 13.845], [7.407, 8.761, 19.408], [3.862, 1.293, 20.438], [9.014, 7.179, 21.01], [9.005, 9.75, 21.691], [2.123, 7.632, 18.77], [2.233, 7.201, 12.033], [5.55, 9.988, 14.994], [4.01, 1.018, 12.06], [7.175, 1.472, 16.895], [0.674, 5.081, 11.209], [0.936, 2.715, 15.986], [10.316, 8.898, 14.304], [10.124, 6.786, 14.153], [5.475, 7.37, 16.889], [8.248, 6.635, 13.406], [4.649, 5.318, 12.489], [1.398, 9.991, 15.213], [6.848, 1.206, 14.805], [4.151, 10.043, 10.707], [3.137, 8.893, 15.02], [3.655, 0.359, 18.72]]}, "run_times": ["melt and quench of 2 cells with the learned potential PET-MAD, 64 runs (160 atoms): 4,083 to 8,524 s each on 4 vCPUs (AMD EPYC).", "r²SCAN relaxation, 127 runs (160 atoms): 105 to 904 s each on 16 vCPUs (AMD EPYC, Intel Xeon).", "HSE06 single point, 4 runs (160 atoms): 442 to 1,433 s each on 16 vCPUs (AMD EPYC, Intel Xeon)."]}